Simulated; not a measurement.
{"title": "H* → H(g), at a surface Ga atom on GaSb(110)", "sort": "desorption of a radical", "process": "epitaxy on GaSb from the vapour, or its doping, pretreatment or contamination", "equation": "H* → H(g)", "surface": "GaSb(110): unreconstructed, and the face of cleavage rather than the usual one of growth. It is clean but for the reacting site. The site is two bonded surface atoms (Ga and Sb), of which the first bears H and the second nothing. The step takes place at the first of those two atoms. In the equation, * marks a group on the surface.", "series": [{"series": "desorption of a radical, as the crystal changes (reaction: H* → H(g); face: (110); cover of the other sites: none; other atom's group: nothing)", "what_changes": "the crystal", "here": "GaSb, at a surface Ga atom"}, {"series": "desorption of a radical, as the reaction changes (crystal: GaSb; face: (110); cover of the other sites: none; other atom's group: nothing; at a surface Ga atom)", "what_changes": "the reaction", "here": "H* → H(g)"}], "method": {"slab": "The slab has 5 atomic layers, and was built at the bulk's r²SCAN+rVV10 lattice constants. Its lowest layer is held, as is the underside's ending of H. The top's reconstruction and cover were chosen, and weren't tested against others. For this record DFT relaxed all but the 24 held atoms of the slab's 73 (Ga₃₀Sb₃₀H₁₃), in a periodic cell of 12.95 by 12.21 Å at 90° (1.58 nm²) that is 25 Å high.", "dft": "Plane-wave PAW DFT in our DFT code, with a cutoff of 510 eV (around which the plane waves fade out), a 2×2 mesh of k-points shifted from Γ by 0.5 and 0.5 of a step, Gaussian smearing of 0.02 eV and a dipole correction. Each gas is one molecule in a box, at the same cutoff. Structures were converged on r²SCAN+rVV10's own forces, to 0.03 eV/Å unless a doubt says otherwise, by our optimiser, in which a learned potential only chooses the next point. Each energy is then a single point with a search for lower electronic states, magnetic ones included. The values in HSE06-D3(BJ), rev-vdW-DF2, RPBE and ωB97M-V are such single points on r²SCAN+rVV10's structures, and not those methods' own minima or saddles. RPBE has no dispersion term, so can put a state that dispersion binds, as it does a large adsorbed molecule, far too high.", "search": "Where a state's sites or forms were searched, that was done with the potential PET-MAD (PET-MAD-S 1.6, learned from r²SCAN without spin), with D3(BJ) added. DFT relaxed the lowest few, and its lowest is given, passing over any that were seen to have split or swapped atoms. A lower form may exist."}, "known_errors": ["Too few measurements were found to check this sort of step. Against the measured barrier to methyl's desorption from GaAs(001), whose face and coverage needn't be ours, r²SCAN+rVV10 was 0.37 eV too low (19% of its size). On the same structures the error was 0.26 eV (13%) in HSE06-D3(BJ), 0.36 eV (18%) in rev-vdW-DF2, 0.74 eV (38%) in RPBE.", "On our structures, mostly of non-metals, VASP's single points repeated 133 of r²SCAN+rVV10's barriers to 0.008 eV on average (1% of their mean size), and 159 reaction energies to 0.012 eV (1%). A finer k-mesh moved such values by under 0.01 eV on average (under 1%), and by 0.17 eV at most.", "Energies are electronic ones, extrapolated to no smearing, with no zero-point, thermal or entropy terms and no spin–orbit coupling. They hold for this slab and coverage, and the slab's size wasn't varied for this case."], "values": [{"quantity": "desorption energy", "definition": "The energy that it takes to break the Ga–H bond and carry the radical to the gas, with the surface relaxed before and after. No path between the two was calculated.", "eV": {"r²SCAN+rVV10": 1.82, "HSE06-D3(BJ)": 1.55, "rev-vdW-DF2": 1.93, "RPBE": 1.7}, "agreement": "The slab's 3 methods with dispersion agree on the sign, and span 0.38 eV, or 21% of r²SCAN+rVV10's value. RPBE, without dispersion, has the same sign as r²SCAN+rVV10."}], "notes": ["HSE06-D3(BJ)'s values are less sure, since the program warned of the state “the surface before” (gap may close)."], "states": {"about": "All of these are r²SCAN+rVV10's, unless a key names another method. An atom's number is its place in the cell, and a bonded neighbour is any atom within about 1.3 times the sum of the covalent radii, which at a saddle can be a mere contact. Atoms' moments are Hirshfeld's. A slab's gap and edges are those of the whole thin slab at its k-points, surface states and underside included, so they aren't the material's own. Those points omit Γ, so they can overstate even the slab's gap, and serve only to compare states. The dipole is the whole cell's, and is positive where its positive end is on top.", "each": [{"state": "the surface before", "formula": "Ga₃₀Sb₃₀H₁₃", "forms_relaxed_by_dft": 2, "bonded_neighbours_Å": {"Ga8": "H73 1.56, Sb20 2.66, Sb5 2.67, Sb4 2.67", "H73": "Ga8 1.56"}, "bader_charges_e": {"Ga8": 0.56, "H73": -0.36}, "moments_muB": {"cell": 0.98}, "gap_eV": {"r²SCAN+rVV10": 0.07, "HSE06-D3(BJ)": 0.14}, "band_edges_from_the_vacuum_eV": {"HSE06-D3(BJ)": {"highest_filled": -5.34, "lowest_empty": -5.2}}, "dipole_e_Å": -0.19, "positions_Å": "Sb4 2.21 4.37 16.25; Sb5 6.42 4.36 16.25; Ga8 4.32 6.00 16.09; Sb20 4.32 7.49 13.89; H73 4.32 6.98 17.31"}, {"state": "the surface after", "formula": "Ga₃₀Sb₃₀H₁₂", "forms_relaxed_by_dft": 2, "bonded_neighbours_Å": {"Ga8": "Sb20 2.61, Sb5 2.63, Sb4 2.63"}, "bader_charges_e": {"Ga8": 0.33}, "gap_eV": {"r²SCAN+rVV10": 1.35, "HSE06-D3(BJ)": 1.69}, "band_edges_from_the_vacuum_eV": {"r²SCAN+rVV10": {"highest_filled": -5.06, "lowest_empty": -3.72}, "HSE06-D3(BJ)": {"highest_filled": -5.2, "lowest_empty": -3.51}}, "dipole_e_Å": 0.03, "positions_Å": "Sb4 2.16 4.27 16.28; Sb5 6.48 4.27 16.28; Ga8 4.32 5.57 15.53; Sb20 4.32 7.57 13.85"}, {"state": "H in the gas", "formula": "H", "bonded_neighbours_Å": {"H1": "none"}, "bader_charges_e": {"H1": 0.0}, "moments_muB": {"molecule": 1.0, "H1": 1.0}}]}, "run_times": ["relaxations with the learned potential PET-MAD and D3(BJ), 2 runs (72 to 73 atoms): 19 to 25 s each on 8 vCPUs (AMD EPYC).", "r²SCAN+rVV10 relaxation in our DFT code, with the learned potential PET-MAD choosing the steps, 4 runs (72 to 73 atoms): 76 to 503 s each on 16 vCPUs (AMD EPYC, Intel Xeon).", "r²SCAN+rVV10 single point in our DFT code, with a search for lower electronic states, 4 runs (72 to 73 atoms): 120 to 513 s each on 16 vCPUs (AMD EPYC, AMD EPYC 9755, Intel Xeon).", "rev-vdW-DF2 single point in our DFT code, with a search for lower electronic states, 2 runs (72 to 73 atoms): 244 to 526 s each on 16 vCPUs (Intel Xeon).", "RPBE single point in our DFT code, with a search for lower electronic states, 2 runs (72 to 73 atoms): 97 to 522 s each on 16 vCPUs (Intel Xeon, Intel Xeon 6975P-C).", "HSE06-D3(BJ) single point in our DFT code, with a search for lower electronic states, 2 runs (72 to 73 atoms): 24 to 32 s each on one H100.", "ωB97M-V single point in our DFT code, with a search for lower electronic states (72 atoms): 73 s on one H100.", "r²SCAN+rVV10 relaxation of a molecule in our DFT code, with the learned potential PET-MAD choosing the steps (1 atoms): 35 s on 8 vCPUs (AMD EPYC).", "r²SCAN+rVV10 single point of a molecule in our DFT code, with a search for lower electronic states (1 atoms): 34 s on 8 vCPUs (AMD EPYC).", "rev-vdW-DF2 single point of a molecule in our DFT code, with a search for lower electronic states (1 atoms): 10 s on 8 vCPUs (AMD EPYC).", "RPBE single point of a molecule in our DFT code, with a search for lower electronic states (1 atoms): 7 s on 8 vCPUs (AMD EPYC).", "HSE06-D3(BJ) single point of a molecule in our DFT code, with a search for lower electronic states (1 atoms): 8 s on 8 vCPUs (AMD EPYC).", "ωB97M-V single point of a molecule in our DFT code, with a search for lower electronic states (1 atoms): 18 s on 8 vCPUs (AMD EPYC)."]}